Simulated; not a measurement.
{"formula": "Sc6MnBi2", "space_group": "P-62m", "property": "magnetic moments under pressure", "method": {"name": "r²SCAN, from cells of slightly less and more volume with the shape and atoms relaxed, at 0 K", "program": "dft", "known_error": "In our tests of r²SCAN on three strongly magnetic metals, the net moment's fall with pressure was within 12% of the measured one in two of them, but three times too small in YFe₂, and in 29 crystals whose d ln m/d ln V was 1 or more, another meta-GGA found no magnetic order in half, and typically differed by a factor of two in the rest."}, "notes": ["The values leave out spin–orbit coupling.", "The remaining notes are on the crystal's structure and ground state.", "r²SCAN can give a metal moments that are too large, or that the real one lacks, and can choose the wrong order."], "values": {"log_moment_slope_with_log_volume": 1.02, "hydrostatic_bulk_modulus_GPa": 61.3}, "structure": {"cell": {"a": 7.689, "c": 4.181}, "sites": [["Sc", "3f", 0.3941, 0, 0], ["Sc", "3g", 0.7669, 0, 0.5], ["Mn", "1a", 0, 0, 0], ["Bi", "2d", "1/3", "2/3", 0.5]], "relaxed_in": "r²SCAN", "starting_structure": "a calculated one, made by putting other elements into a structure from the Materials Project or the Crystallography Open Database and relaxing it with the learned potential PET-OMat"}, "ground_state": {"method": "r²SCAN", "program": "dft", "energy_above_hull_meV_per_atom": 0, "magnetic_order": "ferrimagnetic"}, "notes_on_the_results": {"notes": ["With 2% less and more volume (steps of 0.02 in ln V), and the shape and atoms relaxed, in the same magnetic order, the pressure changes by +1.27 and −1.18 GPa, which is a bulk modulus of 61.3 GPa. Each 1% of volume changes a by 0.25% and c by 0.51%.", "The integral of the spin density's size, which is 0.98 μB per atom, changes by −2.20% when squeezed and by +1.89% when stretched, so d ln m/d ln V is 1.02. The net moment changes by −0.046 and +0.034 μB per formula unit."]}, "run_times": {"this_property": ["r²SCAN relaxation in a fixed cell, 5 runs (9 atoms, 588 k-points, spin-polarised): from 20 s (1 step) to 53 s (4 steps) on 16 vCPUs (AMD EPYC), summing to 3.4 min."]}}